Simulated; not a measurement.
{"formula": "Ga3AlP4", "space_group": "P-43m", "property": "a dopant's or impurity's charge states, levels and formation energy", "of": {"defect": "Pd on Al's site"}, "series": ["Guests on Al's site in Ga3AlP4 (P-43m)", "Pd on Al's site in different crystals"], "results": {"r²SCAN": {"method": {"name": "r²SCAN supercell at one k-point, searched from several starting structures in PBEsol, corrected for its size, and set against HSE06's band edges, with the energies of the states that are stable or nearly so from a larger supercell of 96 atoms", "program": "VASP 6.6.1 for the supercells and the alignment of the band edges, and our DFT code for the host's permittivities, gap in HSE06 and competing phases, with our own scripts for the search, the relaxations and the size correction", "known_error": "As it's run here, against 33 measured levels of 4d and 5d metals on a site (21 in Si or Ge), this method was 0.18 eV off on average, or 14% of the gap (35% at worst), and mostly too high, where guessing mid-gap is 26% off. Any that it didn't find in the gap (5) count as at its edge. That passed our mark. The tests of the method as it's run here weren't blind: the calculation, and our rules for which values count, were refined after results on those cases had been seen, though nothing was fitted to them. Formation energies were checked only for 8 interstitial 3d metals in Si, and were 0.43 eV (16%) from measured ones on average, and mostly too low.", "formation_energies": "They are VASP's, all lowered by 0.01 eV, which is our DFT code's difference from it on single points at a charge of −1, each with its own elements. That is because VASP's PAW files here are lighter."}, "values": {"host_band_gap_in_HSE06_eV": 2.29, "stable_charges": [2, 1, 0, -1, -2, -3], "transition_levels": [{"charges": "+2/+1", "above_valence_band_eV": 0.02, "below_conduction_band_eV": 2.27}, {"charges": "+1/0", "above_valence_band_eV": 0.53, "below_conduction_band_eV": 1.76}, {"charges": "0/-1", "above_valence_band_eV": 0.95, "below_conduction_band_eV": 1.34}, {"charges": "-1/-2", "above_valence_band_eV": 1.67, "below_conduction_band_eV": 0.62}, {"charges": "-2/-3", "above_valence_band_eV": 2.11, "below_conduction_band_eV": 0.18}], "formation_energy_with_fermi_level_at_valence_band_top_eV": {"+2": 1.73, "+1": 1.75, "0": 2.28, "-1": 3.23, "-2": 4.9, "-3": 7.01}, "formation_energy_with_fermi_level_in_mid_gap_eV": 2.08, "growth_for_these_energies": {"favours_the_defect": "most", "chemical_potentials_from_elements_at_0_K_eV": {"Pd": -0.74, "Al": -1.12}, "in_equilibrium_with": ["solid PdP₂ from the Materials Project", "solid AlP from the Materials Project", "solid PdAl from the Materials Project"]}, "unpaired_electrons": {"+2": 1, "+1": null, "0": null, "-1": null, "-2": 1, "-3": 0}, "capture_of_a_carrier": {"charge_before": 0, "captures": "electron", "zero_phonon_line_eV": 1.34, "relaxation_energy_eV": 0.2, "mean_phonon_energy_meV": 29, "huang_rhys_factor": 6.9, "classical_barrier_to_nonradiative_capture_eV": 1.66, "emission_peak_if_radiative_eV": 1.14, "emission_width_at_300_K_eV": 0.25}}, "bader_charges": {"method": "Bader's partition of r²SCAN's density in our DFT code, on VASP's structures and spins, in units of e. They are usually much smaller than formal charges.", "by_the_cell's_charge": {"+2": {"guest": 0.02, "atom_that_it_replaces": 2.21, "nearest_neighbours": [{"element": "P", "count": 4, "mean_charge": -0.56, "in_the_perfect_crystal": -1.24}]}, "+1": {"guest": 0.01, "atom_that_it_replaces": 2.21, "nearest_neighbours": [{"element": "P", "count": 4, "mean_charge": -0.62, "in_the_perfect_crystal": -1.24}]}, "0": {"guest": 0.03, "atom_that_it_replaces": 2.21, "nearest_neighbours": [{"element": "P", "count": 4, "mean_charge": -0.7, "in_the_perfect_crystal": -1.24}]}, "−1": {"guest": -0.03, "atom_that_it_replaces": 2.21, "nearest_neighbours": [{"element": "P", "count": 4, "mean_charge": -0.75, "in_the_perfect_crystal": -1.24}]}, "−2": {"guest": -0.13, "atom_that_it_replaces": 2.21, "nearest_neighbours": [{"element": "P", "count": 4, "mean_charge": -0.78, "in_the_perfect_crystal": -1.24}]}, "−3": {"guest": -0.26, "atom_that_it_replaces": 2.21, "nearest_neighbours": [{"element": "P", "count": 4, "mean_charge": -0.79, "in_the_perfect_crystal": -1.24}]}}}, "second_code": {"method": "Our DFT code repeated the stable states in r²SCAN as single points on VASP's structures and spins, with its own PAW files and its own energies of the elements. It then searched each for a lower electronic state, with the spin free and the atoms held. The structures, the band edges, any change in a larger supercell and any hydrogen-like estimate are taken from the first calculation, so those aren't checked.", "levels_above_valence_band": {"(+2/+1)": {"VASP_eV": 0.02, "dft_eV": 0.02, "difference_as_percent_of_the_gap": 0.2}, "(+1/0)": {"VASP_eV": 0.53, "dft_eV": 0.54, "difference_as_percent_of_the_gap": 0.3}, "(0/−1)": {"VASP_eV": 0.95, "dft_eV": 0.94, "difference_as_percent_of_the_gap": -0.5}, "(−1/−2)": {"VASP_eV": 1.67, "dft_eV": 1.66, "difference_as_percent_of_the_gap": -0.5}, "(−2/−3)": {"VASP_eV": 2.11, "dft_eV": 2.09, "difference_as_percent_of_the_gap": -0.7}}, "formation_energy_from_the_elements_in_mid_gap": {"VASP_eV": 2.47, "dft_eV": 2.46, "difference_as_percent": -0.4}, "search_by_charge": {"+2": "It found no state more than 0.05 eV lower.", "+1": "It found no state more than 0.05 eV lower.", "0": "It found no state more than 0.05 eV lower.", "−1": "It found no state more than 0.05 eV lower.", "−2": "It found no state more than 0.05 eV lower.", "−3": "It found no state more than 0.05 eV lower."}}, "g0w0": {"method": "Our DFT code ran G₀W₀ from r²SCAN, without spin–orbit coupling, on the host's own cell, with a k-mesh of 3×3×3, and on the defect's closed shells, with the supercell's 48 sites and one k-point. A closed shell's quasiparticle gives the level with the atoms held, and our own code corrects that for the cell's size, taking its charge as a point. VASP's energy of the relaxation that follows is added where an electron leaves, and subtracted where one arrives. A level that takes several electrons at once is the mean of its steps. These levels weren't converged in the cell's size or checked against measurements, and a d or f level can depend strongly on the functional from which G₀W₀ starts.", "host's_gap_eV": 2.5, "levels": {"(+2/+1)": {"r²SCAN's_level_as_percent_of_HSE06's_gap": 1, "G₀W₀'s_level_above_its_valence_band_eV": 0.15, "as_percent_of_its_gap": 6, "steps": [{"from_charge": 1, "to_charge": 2, "G₀W₀'s_level_with_the_atoms_held_eV": -0.23, "r²SCAN's_relaxation_energy_eV": 0.18, "change_in_a_larger_supercell_eV": 0.2}]}, "(−2/−3)": {"r²SCAN's_level_as_percent_of_HSE06's_gap": 92, "G₀W₀'s_level_above_its_valence_band_eV": 2.29, "as_percent_of_its_gap": 92, "steps": [{"from_charge": -3, "to_charge": -2, "G₀W₀'s_level_with_the_atoms_held_eV": 2.14, "r²SCAN's_relaxation_energy_eV": 0.15, "change_in_a_larger_supercell_eV": 0.01}]}}}}, "HSE06": {"method": {"name": "HSE06 supercell at one k-point, with the atoms relaxed from where r²SCAN left them after a search in PBEsol, and from its own state with a further hole, and corrected for its size, with r²SCAN's changes of energy in a larger supercell of 96 atoms", "program": "Our DFT code, after the semilocal runs in VASP 6.6.1, with our own scripts for the search, the relaxations and the size correction", "known_error": "As it's run here, against 33 measured levels of 4d and 5d metals on a site (21 in Si or Ge), this method was 0.12 eV off on average, or 10% of the gap (32% at worst), and mostly too high, where guessing mid-gap is 26% off. Any that it didn't find in the gap (6) count as at its edge. That passed our mark. The tests of the method as it's run here weren't blind: the calculation, and our rules for which values count, were refined after results on those cases had been seen, though nothing was fitted to them."}, "values": {"host_band_gap_eV": 2.29, "stable_charges": [1, 0, -1, -2, -3], "transition_levels": [{"charges": "+1/0", "above_valence_band_eV": 0.44, "below_conduction_band_eV": 1.85}, {"charges": "0/-1", "above_valence_band_eV": 0.86, "below_conduction_band_eV": 1.43}, {"charges": "-1/-2", "above_valence_band_eV": 1.62, "below_conduction_band_eV": 0.67}, {"charges": "-2/-3", "above_valence_band_eV": 2.14, "below_conduction_band_eV": 0.14}], "capture_of_a_carrier": {"charge_before": 0, "captures": "electron", "zero_phonon_line_eV": 1.43, "relaxation_energy_eV": 0.21, "mean_phonon_energy_meV": 29, "huang_rhys_factor": 7.3, "classical_barrier_to_nonradiative_capture_eV": 1.77, "emission_peak_if_radiative_eV": 1.22, "emission_width_at_300_K_eV": 0.26}}}, "DD-RSH-CAM": {"method": {"name": "DD-RSH-CAM supercell at one k-point, with the atoms relaxed from where r²SCAN left them after a search in PBEsol, and corrected for its size, with r²SCAN's changes of energy in a larger supercell of 96 atoms", "program": "Our DFT code, after the semilocal runs in VASP 6.6.1, with our own scripts for the search, the relaxations and the size correction", "known_error": "As it's run here, against 31 measured levels of 4d and 5d metals on a site (21 in Si or Ge), this method was 0.17 eV off on average, or 13% of the gap (32% at worst), and mostly too high, where guessing mid-gap is 25% off. Any that it didn't find in the gap (6) count as at its edge. That passed our mark. It gave no value for 2 more. The tests of the method as it's run here weren't blind: the calculation, and our rules for which values count, were refined after results on those cases had been seen, though nothing was fitted to them."}, "values": {"host_band_gap_eV": 2.37, "stable_charges": [1, 0, -1, -2, -3], "transition_levels": [{"charges": "+1/0", "above_valence_band_eV": 0.49, "below_conduction_band_eV": 1.89}, {"charges": "0/-1", "above_valence_band_eV": 0.92, "below_conduction_band_eV": 1.46}, {"charges": "-1/-2", "above_valence_band_eV": 1.72, "below_conduction_band_eV": 0.66}, {"charges": "-2/-3", "above_valence_band_eV": 2.27, "below_conduction_band_eV": 0.1}], "capture_of_a_carrier": {"charge_before": 0, "captures": "electron", "zero_phonon_line_eV": 1.46, "relaxation_energy_eV": 0.21, "mean_phonon_energy_meV": 29, "huang_rhys_factor": 7.5, "classical_barrier_to_nonradiative_capture_eV": 1.8, "emission_peak_if_radiative_eV": 1.24, "emission_width_at_300_K_eV": 0.26}}}}, "formation_energy_from_the_elements_in_mid_gap": {"about": "The guest comes from its element at 0 K, and any atom that it replaces returns to its own, so no compound limits their chemical potentials. The Fermi level is in the middle of HSE06's gap, and each method has its own lowest charge there. The elements have r²SCAN's structures and magnetic orders in each method, but for weak moments and moves worth under 0.05 eV, and any change that r²SCAN found in a larger supercell is added in each, unless the notes on HSE06 say otherwise. Unless it's noted otherwise, the r²SCAN and rev-vdW-DF2 values are VASP's, shifted by our DFT code's difference from it on single points in r²SCAN. The HSE06 value comes from the same code and supercells as its levels, with no dispersion forces. The rev-vdW-DF2 value comes from single points in VASP on r²SCAN's structures and spins, at each charge within 0.5 eV of the lowest in r²SCAN. HSE06's and rev-vdW-DF2's formation energies haven't been checked against measurements. HSE06's value rests on elemental Pd, and a hybrid is poorly suited to a metal with partly filled d bands.", "r²SCAN": {"program": "VASP, shifted towards our DFT code", "charge": -1, "energy_eV": 2.46}, "HSE06": {"program": "our DFT code", "charge": -1, "energy_eV": 2.33, "by_charge_with_fermi_level_at_valence_band_top_eV": {"+1": 2.18, "0": 2.62, "−1": 3.48, "−2": 5.09, "−3": 7.24}}, "rev-vdW-DF2": {"program": "VASP, shifted towards our DFT code", "charge": -1, "energy_eV": 2.36}, "agreement": {"on_the_sign": "they agree", "spread_eV": 0.13, "spread_as_percent_of_the_mean_size": 5}}, "explaining_quantities": {"about": "These are for the first supercell, and the charges that came out stable, except those whose energy is only an estimate. Each functional relaxes from the last one's structure, and stops once it's predicted to gain under 8 meV more (16 in r²SCAN, after its first step), so distances may be a few hundredths of an Å off its own minimum, or still the last one's. One k-point can split bonds that should be equal, by as much as 6% for a soft centre in a narrow gap, and so a splitting of that size doesn't show a real distortion. A guest's move off its site may be false too. Orbitals are Kohn–Sham ones at the supercell's one k-point, which misses the band edges, and count from that functional's own valence-band top with no correction for the cell's charge, so they aren't transition levels. The nearest atoms needn't all be bonded.", "host_band_edges_on_r²SCAN's_structure_with_the_mean_potentials_aligned": {"r²SCAN": {"valence_band_top_eV": 0.0, "conduction_band_bottom_eV": 1.89}, "HSE06": {"valence_band_top_eV": -0.26, "conduction_band_bottom_eV": 2.03}}, "host_static_permittivity_in_r²SCAN_principal_values": [10.9, 10.9, 10.9], "r²SCAN": {"moments_and_shares": "within VASP's atomic spheres", "nearest_atoms_of_the_replaced_atom_Å": {"P": [2.36, 2.36, 2.36, 2.36]}, "by_charge": {"+2": {"guest_off_its_site_Å": 0.08, "largest_move_of_a_host_atom_Å": 0.09, "the_cell's_moment_μB": 1, "moment_on_the_guest_μB": 0.22, "highest_filled_orbital": {"eV": -0.32, "percent_on_the_guest": 28}, "lowest_empty_orbital": {"eV": 0.03, "percent_on_the_guest": 35}}, "+1": {"is_settled": false, "nearest_atoms_Å": {"P": [2.31, 2.32, 2.37, 2.37]}, "guest_off_its_site_Å": 0.22, "largest_move_of_a_host_atom_Å": 0.19, "the_cell's_moment_μB": 0, "highest_filled_orbital": {"eV": -0.13, "percent_on_the_guest": 31}, "lowest_empty_orbital": {"eV": 0.22, "percent_on_the_guest": 37}}, "0": {"is_settled": false, "nearest_atoms_Å": {"P": [2.37, 2.37, 2.37, 2.37]}, "guest_off_its_site_Å": 0.01, "largest_move_of_a_host_atom_Å": 0.01, "the_cell's_moment_μB": 3, "moment_on_the_guest_μB": 0.84, "highest_filled_orbital": {"eV": 0.06, "percent_on_the_guest": 36}, "lowest_empty_orbital": {"eV": 0.63, "percent_on_the_guest": 44}}, "-1": {"is_settled": false, "nearest_atoms_Å": {"P": [2.38, 2.38]}, "guest_off_its_site_Å": 0.14, "largest_move_of_a_host_atom_Å": 0.1, "the_cell's_moment_μB": 2, "moment_on_the_guest_μB": 0.64, "highest_filled_orbital": {"eV": 0.49, "percent_on_the_guest": 44}, "lowest_empty_orbital": {"eV": 1.01, "percent_on_the_guest": 49}}, "-2": {"nearest_atoms_Å": {"P": [2.35, 2.35]}, "guest_off_its_site_Å": 0.02, "largest_move_of_a_host_atom_Å": 0.1, "the_cell's_moment_μB": 1, "moment_on_the_guest_μB": 0.35, "highest_filled_orbital": {"eV": 0.87, "percent_on_the_guest": 50}, "lowest_empty_orbital": {"eV": 1.29, "percent_on_the_guest": 51}}, "-3": {"nearest_atoms_Å": {"P": [2.32, 2.32, 2.32, 2.33]}, "guest_off_its_site_Å": 0.02, "largest_move_of_a_host_atom_Å": 0.11, "the_cell's_moment_μB": 0, "highest_filled_orbital": {"eV": 1.16, "percent_on_the_guest": 53}, "lowest_empty_orbital": {"eV": 2.31, "percent_on_the_guest": 6}}}}, "HSE06": {"moments_and_shares": "Hirshfeld's and Voronoi's, in our DFT code", "nearest_atoms_of_the_replaced_atom_Å": {"P": [2.36, 2.36, 2.36, 2.36]}, "by_charge": {"+1": {"nearest_atoms_Å": {"P": [2.31, 2.31, 2.36, 2.36]}, "guest_off_its_site_Å": 0.25, "largest_move_of_a_host_atom_Å": 0.23, "the_cell's_moment_μB": 0, "highest_filled_orbital": {"eV": -0.29, "percent_on_the_guest": 14}, "lowest_empty_orbital": {"eV": 0.64, "percent_on_the_guest": 24}}, "0": {"no_atom_moved_in_this_functional": true, "nearest_atoms_Å": {"P": [2.37, 2.37, 2.37, 2.37]}, "guest_off_its_site_Å": 0.01, "largest_move_of_a_host_atom_Å": 0.01, "the_cell's_moment_μB": 3, "moment_on_the_guest_μB": 0.95, "highest_filled_orbital": {"eV": -0.05, "percent_on_the_guest": 20}, "lowest_empty_orbital": {"eV": 1.08, "percent_on_the_guest": 29}}, "-1": {"no_atom_moved_in_this_functional": true, "nearest_atoms_Å": {"P": [2.38, 2.38]}, "guest_off_its_site_Å": 0.14, "largest_move_of_a_host_atom_Å": 0.1, "the_cell's_moment_μB": 2, "moment_on_the_guest_μB": 0.74, "highest_filled_orbital": {"eV": 0.38, "percent_on_the_guest": 24}, "lowest_empty_orbital": {"eV": 1.49, "percent_on_the_guest": 34}}, "-2": {"nearest_atoms_Å": {"P": [2.35, 2.35]}, "guest_off_its_site_Å": 0.01, "largest_move_of_a_host_atom_Å": 0.11, "the_cell's_moment_μB": 1, "moment_on_the_guest_μB": 0.42, "highest_filled_orbital": {"eV": 0.77, "percent_on_the_guest": 26}, "lowest_empty_orbital": {"eV": 1.86, "percent_on_the_guest": 36}}, "-3": {"nearest_atoms_Å": {"P": [2.32, 2.32, 2.32, 2.33]}, "guest_off_its_site_Å": 0.01, "largest_move_of_a_host_atom_Å": 0.11, "the_cell's_moment_μB": 0, "highest_filled_orbital": {"eV": 1.1, "percent_on_the_guest": 33}, "lowest_empty_orbital": {"eV": 2.72, "percent_on_the_guest": 1}}}}, "DD-RSH-CAM": {"moments_and_shares": "Hirshfeld's and Voronoi's, in our DFT code", "nearest_atoms_of_the_replaced_atom_Å": {"P": [2.35, 2.35, 2.35, 2.35]}, "by_charge": {"+1": {"nearest_atoms_Å": {"P": [2.3, 2.3, 2.35, 2.35]}, "guest_off_its_site_Å": 0.25, "largest_move_of_a_host_atom_Å": 0.22, "the_cell's_moment_μB": 0, "highest_filled_orbital": {"eV": -0.27, "percent_on_the_guest": 13}, "lowest_empty_orbital": {"eV": 0.81, "percent_on_the_guest": 23}}, "0": {"no_atom_moved_in_this_functional": true, "nearest_atoms_Å": {"P": [2.36, 2.36, 2.36, 2.36]}, "guest_off_its_site_Å": 0.01, "largest_move_of_a_host_atom_Å": 0.01, "the_cell's_moment_μB": 3, "moment_on_the_guest_μB": 0.97, "highest_filled_orbital": {"eV": -0.09, "percent_on_the_guest": 17}, "lowest_empty_orbital": {"eV": 1.25, "percent_on_the_guest": 28}}, "-1": {"nearest_atoms_Å": {"P": [2.35, 2.35, 2.37, 2.37]}, "guest_off_its_site_Å": 0.17, "largest_move_of_a_host_atom_Å": 0.13, "the_cell's_moment_μB": 2, "moment_on_the_guest_μB": 0.8, "highest_filled_orbital": {"eV": 0.33, "percent_on_the_guest": 20}, "lowest_empty_orbital": {"eV": 1.73, "percent_on_the_guest": 35}}, "-2": {"nearest_atoms_Å": {"P": [2.35, 2.35, 2.35]}, "guest_off_its_site_Å": 0.01, "largest_move_of_a_host_atom_Å": 0.11, "the_cell's_moment_μB": 1, "moment_on_the_guest_μB": 0.47, "highest_filled_orbital": {"eV": 0.72, "percent_on_the_guest": 22}, "lowest_empty_orbital": {"eV": 2.15, "percent_on_the_guest": 36}}, "-3": {"nearest_atoms_Å": {"P": [2.32, 2.32, 2.32, 2.33]}, "guest_off_its_site_Å": 0.01, "largest_move_of_a_host_atom_Å": 0.1, "the_cell's_moment_μB": 0, "highest_filled_orbital": {"eV": 1.07, "percent_on_the_guest": 31}, "lowest_empty_orbital": {"eV": 2.84, "percent_on_the_guest": 1}}}}}, "structure": {"host": {"relaxed_in": "r²SCAN", "relaxed_by": "our DFT code", "cell": {"a": 5.459}, "sites": [["Ga", "3c", 0, 0.5, 0.5], ["Al", "1a", 0, 0, 0], ["P", "4e", 0.25, 0.25, 0.25]], "starting_structure": "an ordered model of a disordered alloy, made by putting other elements into a structure from the Materials Project or the Crystallography Open Database and relaxing it with the learned potential PET-OMat"}, "defect_in_r²SCAN": {"supercell_vectors_Å": [[-5.459, -5.459, 5.459], [-5.459, 5.459, 5.459], [-5.459, 0.0, -10.919]], "the_16_nearest_atoms_from_the_guest_by_charge_Å": {"+2": [["P", 1.43, -1.23, -1.39], ["P", 1.34, 1.4, 1.32], ["P", -1.43, -1.23, 1.39], ["P", -1.35, 1.4, -1.31], ["Ga", 0.05, -2.62, 2.72], ["Ga", -0.05, -2.62, -2.72], ["Ga", -2.75, -2.63, -0.04], ["Ga", 2.76, -2.64, 0.04], ["Ga", -2.75, 0.03, -2.73], ["Ga", 2.76, 0.02, 2.73], ["Ga", -0.03, 2.8, 2.72], ["Ga", 0.04, 2.79, -2.72], ["Ga", 2.74, 2.81, -0.05], ["Ga", -2.74, 2.81, 0.05], ["Ga", -2.77, 0.13, 2.78], ["Ga", 2.78, 0.12, -2.78]], "+1, not settled": [["P", 1.49, -1.03, -1.44], ["P", -1.49, -1.03, 1.44], ["P", 1.31, 1.49, 1.28], ["P", -1.33, 1.5, -1.27], ["Ga", -0.02, -2.44, -2.71], ["Ga", 0.01, -2.44, 2.71], ["Ga", 2.75, -2.46, 0.02], ["Ga", -2.75, -2.46, 0.0], ["Ga", -2.74, 0.18, -2.71], ["Ga", 2.73, 0.18, 2.72], ["Ga", 0.02, 2.9, -2.68], ["Ga", -0.03, 2.9, 2.69], ["Ga", 2.71, 2.92, -0.03], ["Ga", -2.73, 2.92, 0.04], ["Ga", 2.83, 0.25, -2.82], ["Ga", -2.83, 0.25, 2.83]], "0, not settled": [["P", 1.37, -1.36, -1.37], ["P", 1.37, 1.37, 1.36], ["P", -1.36, 1.37, -1.37], ["P", -1.37, -1.37, 1.37], ["Ga", -2.72, -2.73, -0.01], ["Ga", 0.01, -2.73, 2.72], ["Ga", -2.72, 0.0, 2.72], ["Ga", 0.0, 2.73, 2.72], ["Ga", -2.72, 2.73, 0.0], ["Ga", 2.73, -2.72, 0.0], ["Ga", 0.0, -2.72, -2.73], ["Ga", 2.73, 0.0, 2.72], ["Ga", -2.72, 0.0, -2.73], ["Ga", 0.01, 2.73, -2.73], ["Ga", 2.73, 2.73, -0.01], ["Ga", 2.73, 0.0, -2.73]], "-1, not settled": [["P", 1.44, -1.18, -1.41], ["P", -1.44, -1.18, 1.42], ["P", -1.34, 1.46, -1.31], ["P", 1.34, 1.46, 1.32], ["Ga", 0.03, -2.55, -2.71], ["Ga", -0.03, -2.55, 2.71], ["Ga", -2.74, -2.56, 0.04], ["Ga", 2.74, -2.57, -0.03], ["Ga", -2.72, 0.15, -2.7], ["Ga", 2.71, 0.15, 2.71], ["Ga", -0.02, 2.83, -2.69], ["Ga", 0.02, 2.83, 2.7], ["Ga", 2.77, 0.12, -2.76], ["Ga", 2.71, 2.84, 0.01], ["Ga", -2.78, 0.12, 2.77], ["Ga", -2.72, 2.84, 0.0]], "-2": [["P", -1.38, -1.28, 1.39], ["P", 1.39, -1.28, -1.38], ["P", 1.38, 1.29, 1.39], ["P", -1.38, 1.29, -1.39], ["Ga", 2.69, 2.67, 0.04], ["Ga", -2.7, -2.66, 0.05], ["Ga", -0.04, 2.68, -2.7], ["Ga", -2.69, 2.68, -0.04], ["Ga", 2.71, -2.66, -0.05], ["Ga", 0.04, 2.68, 2.7], ["Ga", 0.06, -2.68, -2.71], ["Ga", -0.05, -2.68, 2.72], ["Ga", -2.75, 0.04, -2.76], ["Ga", 2.75, 0.04, 2.76], ["Ga", -2.76, -0.04, 2.75], ["Ga", 2.77, -0.04, -2.75]], "-3": [["P", 1.34, -1.35, -1.33], ["P", -1.33, -1.35, 1.34], ["P", -1.34, 1.34, -1.35], ["P", 1.34, 1.34, 1.35], ["Ga", -2.69, 2.71, -0.06], ["Ga", -0.04, 2.7, -2.69], ["Ga", 2.71, -0.08, -2.69], ["Ga", 2.69, 2.71, 0.06], ["Ga", -2.7, -0.08, 2.7], ["Ga", 0.05, 2.7, 2.7], ["Ga", -2.7, 0.07, -2.71], ["Ga", 2.7, 0.07, 2.71], ["Ga", -2.71, -2.72, 0.08], ["Ga", 2.71, -2.72, -0.07], ["Ga", 0.09, -2.72, -2.71], ["Ga", -0.08, -2.72, 2.72]]}}}, "notes": {"on all the methods": ["Charges from +3 to −3 were calculated, in a supercell of 48 atoms whose images lie 9.5 Å apart. There, at one mean-value k-point, away from Γ, VASP relaxed 49 defect structures with PBEsol, and then, with r²SCAN, the best at each charge that the defect held. A relaxation stops, often at its first step in the second functional, once it is predicted to gain under 4 meV more in the first or 8 meV in the second (16 after its first step), and that gain is counted. One that runs out of steps may have up to 50 meV left. The size correction (after Kumagai and Oba) uses a static permittivity of 10.9. Of the structures in PBEsol, 24 began from random distortions, at charges of +2, +1, 0, −1, −2 and −3. Where PBEsol left other forms near the best there, the lowest few were relaxed in r²SCAN too. That stage found no clearly lower state that is counted.", "Only the nearest neighbours are listed, so longer bonds may be left out.", "Every value leaves out spin–orbit coupling, which in r²SCAN narrows the host's gap by 0.02 eV (1%).", "The host was relaxed with its symmetry kept. On a coarser k-mesh that both codes took, VASP's gap with the supercell's PAW files differs from our DFT code's in HSE06 by +0.000 eV (+0.0%), and in DD-RSH-CAM by +0.007 eV (+0.3%).", "DD-RSH-CAM's share of exact exchange comes from the electronic permittivity in r²SCAN, and wasn't made self-consistent. Fitted to the screening in the random-phase approximation on r²SCAN's bands, its inverse range is 1.25 Å⁻¹.", "The search can still miss a lower structure. In 91 settled defects of a random sample, twelve further random starting structures at each charge that they held lowered the least energy at some Fermi level by over 0.1 eV in 11, in r²SCAN's first supercell. The median of those falls was 0.4 eV (17% of the gap), and the largest 1.9 eV. Counting unstable charges too, 27 of 424 states fell by over 0.1 eV. This record's values include no such further random structures.", "To scale any error here, 0.1 eV is 4.4% of this crystal's gap in HSE06. The tests and other runs of ours that the methods' notes cite mostly used earlier builds of the programs."], "on r²SCAN": ["Aligned by the mean electrostatic potential, HSE06's valence-band top lies 0.26 eV below r²SCAN's, and its conduction-band bottom 0.14 eV above r²SCAN's, whose gap is 1.89 eV with the supercell's settings. Unless it is said below, a deep level stays put while those edges move, so its depth changes by that edge's shift.", "With r²SCAN, VASP also relaxed the states that are stable or nearly so in a larger supercell, of 96 atoms whose images lie 13.4 Å apart, and corrected them likewise. That changed their energies by −0.58 eV at +2, −0.38 eV at +1, −0.14 eV at 0, −0.14 eV at −1, −0.04 eV at −2 and −0.03 eV at −3. The results include those changes, while the structures and the relaxation that follows a capture are the first cell's. Any other charge takes the change of the nearest one that was repeated. Counting from the valence-band top, the first cell alone gave (+1/0) at 0.28 eV; (0/−1) at 0.95 eV; (−1/−2) at 1.57 eV; (−2/−3) at 2.10 eV. A still larger cell might move (+2/+1), (+1/0) and the formation energy by up to as much again, either way.", "At a charge of 0, with three unpaired electrons and 44% of the atoms' spin on one Pd, it has 4 P at 2.37 Å, where Al had 4 P at 2.36 Å. At a charge of +1, it has 4 P at 2.31 to 2.37 Å, where Al had 4 P at 2.36 Å. At a charge of −3, it has 4 P at 2.32 Å, where Al had 4 P at 2.36 Å.", "These energies put the crystal 3 meV per atom above its competing phases of other formulas, which is within the functional's error, so it is taken as level with them, which narrows the chemical potentials' range or fixes them.", "At a charge of 0 the defect can capture an electron from the conduction-band bottom, which frees 1.34 eV. The atoms then move, by 2.4 amu^½ Å in mass-weighted distance, and give 0.20 eV to phonons, so the emission peaks at 1.14 eV. Of that relaxation, 0.04 eV is the correction for the cell's size, mostly for the ions' polarisation beyond it. The motion and its forces are only those within the cell. By the forces that set off that motion, the phonons' mean energy is 29 meV, and so the Huang–Rhys factor is 6.9. That makes the band 0.18 eV wide at half its height in the cold, and 0.25 eV at 300 K. The two states' parabolas cross 1.7 eV up, which is the classical barrier to capture without light. Any error in HSE06's gap passes into these energies. Stiff modes rule the phonons' mean energy, so the Huang–Rhys factor is a lower bound. This isn't the light of a transition within Pd's own d or f shells, which wasn't calculated. In our tests of an earlier version of this method in GaN, emission peaks were 0.15 to 0.9 eV too low, or 4 to 26% of its gap.", "Where Pd has a partly filled d or f shell, its levels are less sure, since r²SCAN misplaces such a shell. The spin isn't settled, since in the first supercell, with two unpaired electrons the charge of +1 lies only about 0.04 eV higher than with none; and with one unpaired electron the charge of 0 lies only about 0.01 eV higher than with three; and with no unpaired electrons the charge of −1 lies only about 0.01 eV higher than with two. That near the valence-band top, and at so high a charge, (+2/+1) may not lie in the gap at all, given the error of the correction for the cell's size. That near the conduction-band bottom, and at so high a charge, (−2/−3) may not lie in the gap at all, given the error of the correction for the cell's size.", "At a charge of +3, where it isn't stable, the last carriers may be the band's own, which only so small a cell holds near the defect. The level (+2/+1) lies inside r²SCAN's own valence band, and would leave the gap if it moved with that edge to HSE06's. Its structure at a charge of +2 isn't described here, and may differ by bonds that are broken or made.", "The chemical potentials rest on energies at 0 K in r²SCAN, by our DFT code, of the elements, the host and any competing phases, each relaxed within its symmetry and searched for lower magnetic states in small cells. Those phases were picked from lists of known and predicted crystals by earlier calculations and learned potentials' estimates, so one may have been missed. Unmeasured cells that seem to be only the host with a little of the guest weren't counted."], "on HSE06": ["Our DFT code then relaxed the perfect cell and eleven of the defect's structures in HSE06, on the same lattice. The perfect cell's atoms hardly moved. The valence-band top and the gap of 2.29 eV are HSE06's by our DFT code for the crystal's own cell, whose atoms were relaxed likewise, but on a k-mesh and with its symmetry kept. That hardly changed the gap.", "At each structure's end our DFT code searched for a lower electronic state, with the net spin free. The atoms were held in that search, so it can miss a state that is lower only once they have moved. For the states that count it found none more than 0.03 eV lower.", "At a charge of +1 the defect was also relaxed from this hybrid's state at a charge of 0, with a further hole put on another P nearby, which gave no clearly lower state with that hole trapped.", "With r²SCAN, VASP also relaxed the states that are stable or nearly so in a larger supercell, of 96 atoms whose images lie 13.4 Å apart, and corrected them likewise. That changed their energies by −0.58 eV at +2, −0.38 eV at +1, −0.14 eV at 0, −0.14 eV at −1, −0.04 eV at −2 and −0.03 eV at −3. HSE06 wasn't run in that cell, and its energies at those charges are given the same changes. A still larger cell might move a level by up to as much again, either way. Any other charge takes the change of the nearest one that was repeated.", "As the Fermi level rises through the gap, the defect's charge goes from +1 to 0, then −1, then −2, then −3. (+1/0) lies 0.44 eV above the valence-band top and 1.85 eV below the conduction-band bottom. (0/−1) lies 0.86 eV above the valence-band top and 1.43 eV below the conduction-band bottom. (−1/−2) lies 1.62 eV above the valence-band top and 0.67 eV below the conduction-band bottom. (−2/−3) lies 2.14 eV above the valence-band top and 0.14 eV below the conduction-band bottom.", "Counting from the valence-band top, the study from r²SCAN's energies, in the same gap, has (+2/+1) at 0.02 eV; (+1/0) at 0.53 eV; (0/−1) at 0.95 eV; (−1/−2) at 1.67 eV; (−2/−3) at 2.11 eV.", "At a charge of 0, with three unpaired electrons and 32% of the atoms' spin on one Pd, it has 4 P at 2.37 Å, where Al had 4 P at 2.36 Å. At a charge of −2, with one unpaired electron and 42% of the atoms' spin on one Pd, it has 4 P at 2.35 Å, where Al had 4 P at 2.36 Å. At a charge of +1, it has 4 P at 2.31 to 2.36 Å, where Al had 4 P at 2.36 Å, and lies 0.3 Å off the site. At a charge of −3, it has 4 P at 2.32 Å, where Al had 4 P at 2.36 Å.", "The defect's own relaxation in HSE06 gained 0.01 eV at +3, 0.01 eV at +2, 0.01 eV at +1, 0.00 eV at 0, 0.00 eV at −1, 0.00 eV at −2 and 0.00 eV at −3.", "At a charge of 0 the defect can capture an electron from the conduction-band bottom, which frees 1.43 eV. The atoms then move, by 2.4 amu^½ Å in mass-weighted distance, and give 0.21 eV to phonons, so the emission peaks at 1.22 eV. Of that relaxation, 0.04 eV is the correction for the cell's size, mostly for the ions' polarisation beyond it. The motion and its forces are only those within the cell. By the forces that set off that motion, the phonons' mean energy is 29 meV, and so the Huang–Rhys factor is 7.3. That makes the band 0.18 eV wide at half its height in the cold, and 0.26 eV at 300 K. The two states' parabolas cross 1.8 eV up, which is the classical barrier to capture without light. Any error in HSE06's gap passes into these energies. Stiff modes rule the phonons' mean energy, so the Huang–Rhys factor is a lower bound. This isn't the light of a transition within Pd's own d or f shells, which wasn't calculated. This hybrid's light, as it's calculated here, wasn't checked against measurement.", "Where Pd has a partly filled d or f shell, its levels are less sure, since its starting structures and spins come from semilocal functionals, and a hybrid too can misplace such a shell. That near the conduction-band bottom, and at so high a charge, (−2/−3) may not lie in the gap at all, given the error of the correction for the cell's size.", "The search can miss holes that are trapped on separate anions, and the hybrid was given a further start for them only where its notes say so, on one choice of atoms. So a state with several holes may lie lower than any here, by some tenths of an eV or more, which would move or add levels on the valence band's side.", "A further hole began with its spin parallel to the others. "], "on DD-RSH-CAM": ["Our DFT code then relaxed the perfect cell and ten of the defect's structures in DD-RSH-CAM, on the same lattice. The perfect cell's atoms moved by up to 0.01 Å, which gained 0.01 eV, and the defect's structures were given the same moves beforehand. The valence-band top and the gap of 2.38 eV are DD-RSH-CAM's by our DFT code for the crystal's own cell, whose atoms were relaxed likewise, but on a k-mesh and with its symmetry kept. That widened the gap by 0.01 eV. DD-RSH-CAM's share of exact exchange falls from 100% at short range to 11% at long range, which is the inverse of the crystal's electronic permittivity, and is half way between at 0.4 Å.", "At each structure's end our DFT code searched for a lower electronic state, with the net spin free. The atoms were held in that search, so it can miss a state that is lower only once they have moved. For the states that count it found none more than 0.03 eV lower.", "With r²SCAN, VASP also relaxed the states that are stable or nearly so in a larger supercell, of 96 atoms whose images lie 13.4 Å apart, and corrected them likewise. That changed their energies by −0.58 eV at +2, −0.38 eV at +1, −0.14 eV at 0, −0.14 eV at −1, −0.04 eV at −2 and −0.03 eV at −3. DD-RSH-CAM wasn't run in that cell, and its energies at those charges are given the same changes. A still larger cell might move a level by up to as much again, either way. Any other charge takes the change of the nearest one that was repeated.", "As the Fermi level rises through the gap, the defect's charge goes from +1 to 0, then −1, then −2, then −3. (+1/0) lies 0.49 eV above the valence-band top and 1.89 eV below the conduction-band bottom. (0/−1) lies 0.92 eV above the valence-band top and 1.46 eV below the conduction-band bottom. (−1/−2) lies 1.72 eV above the valence-band top and 0.66 eV below the conduction-band bottom. (−2/−3) lies 2.27 eV above the valence-band top and 0.10 eV below the conduction-band bottom.", "Counting from the valence-band top, the study from r²SCAN's energies, in HSE06's gap of 2.3 eV, has (+2/+1) at 0.02 eV; (+1/0) at 0.53 eV; (0/−1) at 0.95 eV; (−1/−2) at 1.67 eV; (−2/−3) at 2.11 eV. That puts (+2/+1) 2.27 eV, (+1/0) 1.76 eV, (0/−1) 1.34 eV, (−1/−2) 0.62 eV and (−2/−3) 0.18 eV below HSE06's conduction-band bottom.", "At a charge of −1, with two unpaired electrons and 40% of the atoms' spin on one Pd, it has 4 P at 2.35 to 2.37 Å, where Al had 4 P at 2.35 Å. At a charge of 0, with three unpaired electrons and 32% of the atoms' spin on one Pd, it has 4 P at 2.36 Å, where Al had 4 P at 2.35 Å. At a charge of −2, with one unpaired electron and 46% of the atoms' spin on one Pd, it has 4 P at 2.35 Å, where Al had 4 P at 2.35 Å. At a charge of +1, it has 4 P at 2.30 to 2.35 Å, where Al had 4 P at 2.35 Å, and lies 0.3 Å off the site. At a charge of −3, it has 4 P at 2.32 Å, where Al had 4 P at 2.35 Å.", "The defect's own relaxation in DD-RSH-CAM gained 0.01 eV at +3, 0.01 eV at +2, 0.02 eV at +1, 0.00 eV at 0, 0.01 eV at −1, 0.01 eV at −2 and 0.01 eV at −3.", "At a charge of 0 the defect can capture an electron from the conduction-band bottom, which frees 1.46 eV. The atoms then move, by 2.8 amu^½ Å in mass-weighted distance, and give 0.21 eV to phonons, so the emission peaks at 1.24 eV. Of that relaxation, 0.04 eV is the correction for the cell's size, mostly for the ions' polarisation beyond it. The motion and its forces are only those within the cell. By the forces that set off that motion, the phonons' mean energy is 29 meV, and so the Huang–Rhys factor is 7.5. That makes the band 0.18 eV wide at half its height in the cold, and 0.26 eV at 300 K. The two states' parabolas cross 1.8 eV up, which is the classical barrier to capture without light. Any error in DD-RSH-CAM's gap passes into these energies. Stiff modes rule the phonons' mean energy, so the Huang–Rhys factor is a lower bound. This isn't the light of a transition within Pd's own d or f shells, which wasn't calculated. This hybrid's light, as it's calculated here, wasn't checked against measurement.", "Where Pd has a partly filled d or f shell, its levels are less sure, since its starting structures and spins come from semilocal functionals, and a hybrid too can misplace such a shell. That near the conduction-band bottom, and at so high a charge, (−2/−3) may not lie in the gap at all, given the error of the correction for the cell's size."]}, "run_times": ["HSE06 single point, with a search for lower states, in our DFT code, 2 runs (48 atoms): 100 to 655 s each on 8 vCPUs (AMD EPYC, Intel Xeon).", "HSE06 relaxation, with a search for lower states, in our DFT code, 13 runs (48 atoms): 121 to 2,441 s each on 8 vCPUs (AMD EPYC, Intel Xeon).", "HSE06 band edges of the host in our DFT code, 2 runs (8 atoms): 13 s each on 16 vCPUs (AMD EPYC).", "HSE06 relaxation of the host's own cell in our DFT code (8 atoms): 9 s on 8 vCPUs (AMD EPYC).", "DD-RSH-CAM single point, with a search for lower states, in our DFT code, 2 runs (48 atoms): 170 to 504 s each on 8 vCPUs (Intel Xeon).", "DD-RSH-CAM relaxation, with a search for lower states, in our DFT code, 12 runs (48 atoms): 154 to 613 s each on 8 vCPUs (AMD EPYC, Intel Xeon).", "DD-RSH-CAM band edges of the host in our DFT code, 2 runs (8 atoms): 11 s each on 16 vCPUs (AMD EPYC).", "DD-RSH-CAM relaxation of the host's own cell in our DFT code (8 atoms): 35 s on 8 vCPUs (Intel Xeon).", "HSE06 single point of a reference in our DFT code, 2 runs (1 atoms): 7 to 12 s each on 8 vCPUs (AMD EPYC).", "r²SCAN single point, with a search for lower states, in our DFT code, 7 runs (48 atoms): 28 to 74 s each on 8 vCPUs (AMD EPYC, Intel Xeon).", "r²SCAN single point of a reference in our DFT code, 2 runs (1 atoms): 2 to 3 s each on 8 vCPUs (AMD EPYC).", "G₀W₀ of the host in our DFT code (8 atoms): 12 s on 16 vCPUs (Intel Xeon).", "G₀W₀ of a doped supercell in our DFT code, 2 runs (48 atoms): 43 to 98 s each on 16 vCPUs (AMD EPYC, Intel Xeon)."]}